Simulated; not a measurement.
{"subject": "A step of wet etching: the Si–N bond of Si(OH)₃–N(SiH₃)₂, attacked in water by F⁻ with NH₄⁺, with 3 further water molecules", "context": "The cluster is a free molecule that stands for one site of silicon nitride, with no lattice to hold it. The etchant is met in ammonium fluoride. Clusters and etchants are crossed systematically, so this needn't be a workable etch, and one step's rate isn't a film's etch rate.", "cluster_smiles": "O[Si:1](O)(O)[N:2]([SiH3])[SiH3]", "etchant_smiles": "[F-:3].[NH4+]", "numbered_atoms": "1 is the centre, 2 leaves it, and 3 or an atom like it attacks. Protons on N, O, S and halogens are free to move, so the names are of the starting forms.", "total_charge": 0, "method": {"search": "A learned potential (OrbMol-v2), with a correction for the solvent that we fitted to DFT, searched at random for the complexes, intermediates and saddles, with protons passing directly or by way of the other molecules. It kept only paths on which the named etchant breaks the named bond, though a water may bind the centre too, and which leave the cluster's other bonds whole. So an attack by another of the molecules, on another bond or on a capping group may be faster. Most of that search ran on a quicker network that we taught to copy the potential, which then refined the lowest. All structures are closed shells, so no path by way of radicals, or of the solid's own electrons and holes, was searched.", "structures_and_vibrations": "B3LYP-D4 in PySCF, in a C-PCM continuum of water with SMD's radii (but at least 2 Å for metals), then converged the lowest candidates, followed each saddle downhill to both its ends by relaxations in short steps, and gave the vibrations, by differences of its forces. Its basis is def2-SVP on H to F, and def2-TZVP on heavier atoms without the main groups' f functions, with diffuse functions on N, chalcogens and halogens. Every structure, vibration and energy here is from DFT or beyond. ", "energies": "Final energies are single points by PySCF, in the def2-TZVPD basis with density fitting, in SMD's continuum of water at 25 °C, with SMD18's radii for Br and I and at least 2 Å for each metal. Elements past Kr have def2's scalar-relativistic core potentials, and there is no other relativity, no spin–orbit coupling and no counterpoise correction. The second continuum is C-PCM, with 1.2 times the van der Waals radii (1.32 Å for H, and at least 2.4 Å for metals) and no surface tensions. The values in a vacuum are on the same structures. There most ions with two or more negative charges don't bind their last electrons, which only the basis holds in. CCSD(T) is a composite estimate of its basis limit in a vacuum, with ωB97M-V's solvation energy added: Hartree–Fock in quadruple zeta, MP2's correlation extrapolated from triple and quadruple zeta (both by PySCF), and Psi4's DLPNO-CCSD(T) less its local MP2 in triple zeta, with its normal cut-offs, but for a tight one on pairs and looser ones on triples. The bases are jun-cc-pV(n+d)Z for H, B to F and Al to Cl, cc-pwCVnZ for the d block, and aug-cc-pwCVnZ less its highest diffuse shell for the heavier p block, with core potentials from Cu on. The d block's outer cores and the heavier p block's d shells are correlated, and other cores are frozen. On 14 small reactions of ours, the local approximation was 0.014 eV (0.6% of their mean size) from canonical CCSD(T) on average, and at most 0.04 eV (3%), and bound every complex a little too weakly.", "charges_and_bond_orders": "Charges, Wiberg's bond orders (both in intrinsic atomic orbitals) and frontier levels are ωB97M-V's in SMD. Atoms are numbered by their lines in that point's own structure, and angles are in degrees.", "free_energies": "A free energy adds to each method's energy the zero-point and thermal terms of a rigid rotor and harmonic oscillator, with Grimme's free-rotor entropy for soft modes, at 1 mol/L. Each state is the lowest arrangement that was found for it, with no symmetry number or entropy of conformers, so values are for one bond. Changes of conformer and of hydrogen bonds, the moves of protons away from an intermediate's centre or within the reactants' and products' complexes, and a metal's uptake of water are all taken to be fast.", "barriers_and_rates": "The barrier is the largest rise in free energy along the path, from the separate reactants, their complex, or any intermediate that is reached before that rise's top. B3LYP-D4, with estimated thermal terms, judges which minima off the path are so reached. But where such a minimum seemed deep enough to raise the barrier, and its way in lay within about 30 kJ/mol of that top, ωB97M-V at 25 °C settles it for all methods. Every method's barrier is along the path that is lowest by ωB97M-V, which needn't be its own lowest. Rates are Eyring's, with no tunnelling or recrossing. The continuum is that of pure water at 25 °C at every temperature, which is a rough stand-in for a hot or concentrated bath, and its own entropy is counted in the energy. Bringing molecules together costs a gas's entropy here, so a barrier from the separate reactants probably grows too fast with temperature, by roughly 15 kJ/mol in 100 K, and these rates give no reliable activation energy."}, "known_errors": "These calculations missed their check against measurements, in every method. On 31 measured rates of molecules in water, ωB97M-V's barriers are 13 kJ/mol (17%) off on average, which is over a hundredfold in rate. It orders 49 of 53 clearly different pairs of molecules' rates rightly, but its differences are about as far off as the measured ones are large. Against 19 etch rates of Si, Ge and their compounds, each taken as one site's barrier, it's 27 kJ/mol (30%) off, and orders only 16 of 21 clear pairs rightly, so it doesn't predict selectivities. Its 22 activation energies are 30 kJ/mol (51%) too low on average. No molecule tested an oxidation, fluoride's attack on Si, or any bond of Si or Ge but Si–O, and nothing tested HfO₂, ZrO₂, a low-k film or any III–V compound but AlN. For Si–N bonds, ωB97M-V's barriers are 38 kJ/mol (40%) too low on average against six etch rates of silicon nitride, and they wrongly make it faster than silica in dilute HF. In our own tests, three new searches in place of the one, with an earlier and less thorough way of following them up, moved 102 barriers by 4 kJ/mol (6%) on average, 13 of them by over 10, and by at most 26. Converging and vibrating the structures again in a triple-zeta basis on every atom moved 21 smaller cases' barriers by 1.2 kJ/mol (1.4%) on average, and by at most 4. The forces leave out the grid's response. Adding it, on a finer grid, moved 34 structures' free energies by 0.3 kJ/mol on average (0.4% of a typical barrier), and by at most 3.", "separate_reactants": {"about": "The zero of every level is the cluster alone at 1 mol/L, and the etchant together with its waters at 1 mol/L, each in the continuum. That leaves out the coming together of F⁻ and NH₄⁺ from a dilute bath, whose free energy is −6 kJ/mol by ωB97M-V at 1 mol/L, from three waters round each. The etchant's waters are arranged as in a further search, for forms with fewer hydrogen bonds, whose softer vibrations lower the free energy. ", "cluster": {"centre": "Si2", "centre's_charge": 1.9, "centre's_neighbours": [{"atoms": "Si2–N5", "group": "N(Si)(Si), which leaves", "length_ang": 1.715, "bond_order": 0.74, "charge": -1.35, "hydrogen_bonds_accepted": 0}, {"atoms": "Si2–O1", "group": "OH", "length_ang": 1.641, "bond_order": 0.75, "charge": -0.9, "hydrogen_bonds_accepted": 0, "angle_from_the_leaving_atom": 103}, {"atoms": "Si2–O3", "group": "OH", "length_ang": 1.64, "bond_order": 0.75, "charge": -0.91, "hydrogen_bonds_accepted": 0, "angle_from_the_leaving_atom": 114}, {"atoms": "Si2–O4", "group": "OH", "length_ang": 1.64, "bond_order": 0.75, "charge": -0.91, "hydrogen_bonds_accepted": 0, "angle_from_the_leaving_atom": 114}], "highest_filled_eV": -9.952, "lowest_empty_eV": 0.668}, "etchant_with_its_waters": {"molecules": "F⁻ + NH₄⁺ + 3 H₂O", "highest_filled_eV": -11.274, "imaginary_modes_counted_as_real_per_cm": ["50i", "33i", "23i", "15i"]}}, "mechanism": "associative: the centre takes a new group, and the bond breaks afterwards", "lowest_path_found": [{"point": "the reactants' complex", "molecules": "Si₃H₉NO₃ + F⁻ + NH₄⁺ + 3 H₂O", "free_energy_at_25_C_kJ_per_mol": {"ωB97M-V": 27.2, "PBE0-D3(BJ)": 20.5, "r²SCAN-D4": 19.1, "LC-ωPBE-D3(BJ)": 32.5, "ωB97M-V in C-PCM": 15.4}, "energy_without_thermal_terms_by_ωB97M-V_kJ_per_mol": -61.1, "centre": "Si2", "centre's_charge": 1.86, "centre's_neighbours": [{"atoms": "Si2–N5", "group": "N(Si)(Si), which leaves", "length_ang": 1.715, "bond_order": 0.75, "charge": -1.34, "hydrogen_bonds_accepted": 0}, {"atoms": "Si2–O1", "group": "OH", "length_ang": 1.653, "bond_order": 0.71, "charge": -0.9, "hydrogen_bonds_accepted": 1, "angle_from_the_leaving_atom": 108}, {"atoms": "Si2–O3", "group": "OH", "length_ang": 1.634, "bond_order": 0.78, "charge": -0.94, "hydrogen_bonds_accepted": 0, "angle_from_the_leaving_atom": 111}, {"atoms": "Si2–O4", "group": "OH", "length_ang": 1.641, "bond_order": 0.75, "charge": -0.93, "hydrogen_bonds_accepted": 0, "angle_from_the_leaving_atom": 105}]}, {"point": "saddle 1", "what": "Between the two ends of its descents, Si2–F8 forms.", "unstable_mode_per_cm": "127i", "that_mode_mostly_changes": ["Si2–F8"], "free_energy_at_25_C_kJ_per_mol": {"ωB97M-V": 46.3, "PBE0-D3(BJ)": 50.7, "r²SCAN-D4": 46.6, "LC-ωPBE-D3(BJ)": 52.7, "ωB97M-V in C-PCM": 47.8}, "energy_without_thermal_terms_by_ωB97M-V_kJ_per_mol": -40.0, "centre": "Si2", "centre's_charge": 1.86, "centre's_neighbours": [{"atoms": "Si2–N5", "group": "N(Si)(Si), which leaves", "length_ang": 1.733, "bond_order": 0.72, "charge": -1.34, "hydrogen_bonds_accepted": 0}, {"atoms": "Si2–O1", "group": "OH", "length_ang": 1.673, "bond_order": 0.69, "charge": -0.88, "hydrogen_bonds_accepted": 1, "angle_from_the_leaving_atom": 120}, {"atoms": "Si2–O3", "group": "OH", "length_ang": 1.657, "bond_order": 0.74, "charge": -0.91, "hydrogen_bonds_accepted": 0, "angle_from_the_leaving_atom": 118}, {"atoms": "Si2–O4", "group": "OH", "length_ang": 1.682, "bond_order": 0.66, "charge": -0.92, "hydrogen_bonds_accepted": 0, "angle_from_the_leaving_atom": 97}, {"atoms": "Si2–F8", "group": "F", "length_ang": 2.172, "bond_order": 0.21, "charge": -0.64, "hydrogen_bonds_accepted": 2, "angle_from_the_leaving_atom": 83}]}, {"point": "intermediate 1", "what": "an adduct", "molecules": "Si₃H₉NO₃F⁻ + NH₄⁺ + 3 H₂O", "free_energy_at_25_C_kJ_per_mol": {"ωB97M-V": 32.0, "PBE0-D3(BJ)": 33.7, "r²SCAN-D4": 30.4, "LC-ωPBE-D3(BJ)": 40.4, "ωB97M-V in C-PCM": 20.1}, "energy_without_thermal_terms_by_ωB97M-V_kJ_per_mol": -58.2, "centre": "Si2", "centre's_charge": 1.86, "centre's_neighbours": [{"atoms": "Si2–N5", "group": "N(Si)(Si), which leaves", "length_ang": 1.758, "bond_order": 0.69, "charge": -1.33, "hydrogen_bonds_accepted": 0}, {"atoms": "Si2–O1", "group": "OH", "length_ang": 1.697, "bond_order": 0.67, "charge": -0.88, "hydrogen_bonds_accepted": 1, "angle_from_the_leaving_atom": 121}, {"atoms": "Si2–O3", "group": "OH", "length_ang": 1.751, "bond_order": 0.54, "charge": -0.88, "hydrogen_bonds_accepted": 1, "angle_from_the_leaving_atom": 93}, {"atoms": "Si2–O4", "group": "OH", "length_ang": 1.695, "bond_order": 0.67, "charge": -0.89, "hydrogen_bonds_accepted": 1, "angle_from_the_leaving_atom": 119}, {"atoms": "Si2–F8", "group": "F", "length_ang": 1.764, "bond_order": 0.45, "charge": -0.64, "hydrogen_bonds_accepted": 0, "angle_from_the_leaving_atom": 90}]}, {"point": "saddle 2", "what": "Between the two ends of its descents, H22 moves from N9 to N5.", "unstable_mode_per_cm": "1111i", "that_mode_mostly_changes": ["N9–H22", "N5–H22"], "free_energy_at_25_C_kJ_per_mol": {"ωB97M-V": 68.8, "PBE0-D3(BJ)": 65.9, "r²SCAN-D4": 59.2, "LC-ωPBE-D3(BJ)": 73.5, "ωB97M-V in C-PCM": 59.2}, "energy_without_thermal_terms_by_ωB97M-V_kJ_per_mol": -9.8, "centre": "Si2", "centre's_charge": 1.87, "centre's_neighbours": [{"atoms": "Si2–N5", "group": "NH(Si)(Si), which leaves", "length_ang": 1.933, "bond_order": 0.46, "charge": -1.21, "hydrogen_bonds_accepted": 0}, {"atoms": "Si2–O1", "group": "OH", "length_ang": 1.675, "bond_order": 0.7, "charge": -0.92, "hydrogen_bonds_accepted": 0, "angle_from_the_leaving_atom": 89}, {"atoms": "Si2–O3", "group": "OH", "length_ang": 1.673, "bond_order": 0.68, "charge": -0.89, "hydrogen_bonds_accepted": 1, "angle_from_the_leaving_atom": 88}, {"atoms": "Si2–O4", "group": "OH", "length_ang": 1.679, "bond_order": 0.69, "charge": -0.91, "hydrogen_bonds_accepted": 0, "angle_from_the_leaving_atom": 88}, {"atoms": "Si2–F8", "group": "F", "length_ang": 1.733, "bond_order": 0.49, "charge": -0.65, "hydrogen_bonds_accepted": 0, "angle_from_the_leaving_atom": 179}], "other_changing_bonds": [{"atoms": "N5–H22", "length_ang": 1.274, "bond_order": 0.45}, {"atoms": "N9–H22", "length_ang": 1.342, "bond_order": 0.4}]}, {"point": "intermediate 2", "what": "an adduct", "molecules": "Si₃H₁₀NO₃F + NH₃ + 3 H₂O", "free_energy_at_25_C_kJ_per_mol": {"ωB97M-V": 50.0, "PBE0-D3(BJ)": 53.9, "r²SCAN-D4": 49.0, "LC-ωPBE-D3(BJ)": 58.1, "ωB97M-V in C-PCM": 39.4}, "energy_without_thermal_terms_by_ωB97M-V_kJ_per_mol": -33.9, "centre": "Si2", "centre's_charge": 1.89, "centre's_neighbours": [{"atoms": "Si2–N5", "group": "NH(Si)(Si), which leaves", "length_ang": 2.021, "bond_order": 0.39, "charge": -1.11, "hydrogen_bonds_accepted": 0}, {"atoms": "Si2–O1", "group": "OH", "length_ang": 1.669, "bond_order": 0.7, "charge": -0.9, "hydrogen_bonds_accepted": 0, "angle_from_the_leaving_atom": 85}, {"atoms": "Si2–O3", "group": "OH", "length_ang": 1.65, "bond_order": 0.72, "charge": -0.91, "hydrogen_bonds_accepted": 1, "angle_from_the_leaving_atom": 87}, {"atoms": "Si2–O4", "group": "OH", "length_ang": 1.676, "bond_order": 0.68, "charge": -0.88, "hydrogen_bonds_accepted": 1, "angle_from_the_leaving_atom": 87}, {"atoms": "Si2–F8", "group": "F", "length_ang": 1.704, "bond_order": 0.52, "charge": -0.64, "hydrogen_bonds_accepted": 0, "angle_from_the_leaving_atom": 178}]}, {"point": "saddle 3", "what": "Between the two ends of its descents, Si2–N5 breaks and H15 moves from O4 to N9.", "unstable_mode_per_cm": "201i", "that_mode_mostly_changes": ["Si2–N5"], "free_energy_at_25_C_kJ_per_mol": {"ωB97M-V": 52.9, "PBE0-D3(BJ)": 59.1, "r²SCAN-D4": 51.9, "LC-ωPBE-D3(BJ)": 64.8, "ωB97M-V in C-PCM": 43.7}, "energy_without_thermal_terms_by_ωB97M-V_kJ_per_mol": -24.6, "centre": "Si2", "centre's_charge": 1.93, "centre's_neighbours": [{"atoms": "Si2–N5", "group": "NH(Si)(Si), which leaves", "length_ang": 2.382, "bond_order": 0.21, "charge": -1.13, "hydrogen_bonds_accepted": 0}, {"atoms": "Si2–O1", "group": "OH", "length_ang": 1.65, "bond_order": 0.73, "charge": -0.9, "hydrogen_bonds_accepted": 0, "angle_from_the_leaving_atom": 80}, {"atoms": "Si2–O3", "group": "OH", "length_ang": 1.655, "bond_order": 0.71, "charge": -0.88, "hydrogen_bonds_accepted": 1, "angle_from_the_leaving_atom": 81}, {"atoms": "Si2–O4", "group": "OH", "length_ang": 1.626, "bond_order": 0.76, "charge": -0.91, "hydrogen_bonds_accepted": 1, "angle_from_the_leaving_atom": 82}, {"atoms": "Si2–F8", "group": "F", "length_ang": 1.663, "bond_order": 0.56, "charge": -0.62, "hydrogen_bonds_accepted": 0, "angle_from_the_leaving_atom": 178}], "other_changing_bonds": [{"atoms": "O4–H15", "length_ang": 1.047, "bond_order": 0.61}, {"atoms": "N9–H15", "length_ang": 1.569, "bond_order": 0.23}]}, {"point": "the products' complex", "molecules": "SiH₂O₃F⁻ + Si₂H₇N + NH₄⁺ + 3 H₂O", "free_energy_at_25_C_kJ_per_mol": {"ωB97M-V": 14.5, "PBE0-D3(BJ)": 6.3, "r²SCAN-D4": 0.5, "LC-ωPBE-D3(BJ)": 20.3, "ωB97M-V in C-PCM": 6.5}, "energy_without_thermal_terms_by_ωB97M-V_kJ_per_mol": -63.8, "centre": "Si2", "centre's_charge": 1.94, "centre's_neighbours": [{"atoms": "Si2–N5", "group": "NH(Si)(Si), which leaves", "length_ang": 3.79, "bond_order": 0, "charge": -1.18, "hydrogen_bonds_accepted": 1}, {"atoms": "Si2–O1", "group": "OH", "length_ang": 1.646, "bond_order": 0.73, "charge": -0.93, "hydrogen_bonds_accepted": 0}, {"atoms": "Si2–O3", "group": "OH", "length_ang": 1.632, "bond_order": 0.76, "charge": -0.95, "hydrogen_bonds_accepted": 0}, {"atoms": "Si2–O4", "group": "O", "length_ang": 1.581, "bond_order": 0.93, "charge": -1.06, "hydrogen_bonds_accepted": 3}, {"atoms": "Si2–F8", "group": "F", "length_ang": 1.635, "bond_order": 0.59, "charge": -0.6, "hydrogen_bonds_accepted": 0}]}], "barrier": {"at_25_C_kJ_per_mol": {"ωB97M-V": 68.8, "PBE0-D3(BJ)": 65.9, "r²SCAN-D4": 59.2, "LC-ωPBE-D3(BJ)": 73.5, "ωB97M-V in C-PCM": 59.2}, "range_over_the_methods_kJ_per_mol": 14.3, "that_range_as_percent_of_ωB97M-V's_barrier": 21, "by_ωB97M-V_it_runs": "from the separate reactants to saddle 2", "its_parts_by_ωB97M-V_kJ_per_mol": {"energy_in_a_vacuum": -129.2, "the_continuum": 119.4, "zero_point_energy": 9.1, "thermal_enthalpy": -8.9, "minus_T_times_entropy": 78.3}, "the_same_rise_by_the_structures'_B3LYP-D4_kJ_per_mol": 82.3}, "rates": [{"celsius": 25, "barrier_by_ωB97M-V_kJ_per_mol": 68.8, "log10_of_the_rate_per_second_with_1_mol_per_L_of_etchant_with_its_parts_together": {"ωB97M-V": 0.7, "PBE0-D3(BJ)": 1.3, "r²SCAN-D4": 2.4, "LC-ωPBE-D3(BJ)": -0.1, "ωB97M-V in C-PCM": 2.4}}, {"celsius": 80, "barrier_by_ωB97M-V_kJ_per_mol": 82.0, "log10_of_the_rate_per_second_with_1_mol_per_L_of_etchant_with_its_parts_together": {"ωB97M-V": 0.7, "PBE0-D3(BJ)": 1.2, "r²SCAN-D4": 2.2, "LC-ωPBE-D3(BJ)": 0.0, "ωB97M-V in C-PCM": 2.2}}], "net_reaction": {"about": "That bond's reaction with the neutral reagent, between separate molecules in the continuum with no explicit water, each at 1 mol/L but for water, which is pure. Against eight measured equilibria, ωB97M-V's net reactions are 28 kJ/mol (109%) too favourable for the four in which HF replaces a borate's OH, and 6 (47%) off on average for the rest. Against the NBS tables (Wagman et al., J. Phys. Chem. Ref. Data 11, Suppl. 2, 1982), ωB97M-V in SMD hydrates a lone HF 14 kJ/mol (43%) too weakly, and a water 4 kJ/mol (16%) too strongly, which by itself makes the side with HF too high.", "smiles": "F + O[Si](O)(O)N([SiH3])[SiH3] >> O[Si](O)(O)F + [SiH3]N[SiH3]", "free_energy_at_25_C_kJ_per_mol": {"ωB97M-V": -73.8, "PBE0-D3(BJ)": -70.1, "r²SCAN-D4": -79.3, "LC-ωPBE-D3(BJ)": -67.3, "CCSD(T)": -74.5, "ωB97M-V in C-PCM": -73.9}, "energy_without_thermal_terms_by_ωB97M-V_kJ_per_mol": -60.0}, "other_saddles_or_held_points": {"about": "These are the structures' own B3LYP-D4 energies, with no thermal terms, above the reactants' complex. None is on the paths above.", "list": [{"between": ["the products' complex", "intermediate 1"], "is_a_saddle": true, "energy_kJ_per_mol": 84.0, "changing_bonds_ang": ["Si–N 1.96", "N–H 1.29", "N–H 1.33"]}]}, "starts_in_the_search": 10019, "series": ["Si–N(SiH₃)₂, with NH₂ or OH on the centre, in which what changes is the number of OH groups on the centre", "Si(OH)₃ bound to N, in which what changes is the group that leaves", "Si(OH)₃ bound to SiH₃ through a bridge, in which what changes is the bridge", "Si(OH)₃–N(SiH₃)₂ with each etchant"], "structures_ang": {"the separate cluster": ["O 1.370 1.654 0.759", "Si 0.498 1.068 -0.501", "O 1.405 0.837 -1.848", "O -0.605 2.141 -1.068", "N -0.192 -0.372 0.126", "Si 0.093 -0.876 1.779", "Si -1.209 -1.384 -0.876", "H 1.863 2.482 0.658", "H 2.133 0.199 -1.802", "H -1.312 2.427 -0.471", "H 1.529 -1.132 2.041", "H -0.408 0.120 2.756", "H -0.659 -2.144 1.958", "H -0.630 -2.744 -1.007", "H -2.565 -1.513 -0.288", "H -1.310 -0.761 -2.216"], "the reactants' complex": ["O 0.634 0.500 0.924", "Si 0.391 -0.931 0.133", "O -0.715 -1.817 0.947", "O -0.072 -0.659 -1.417", "N 1.891 -1.755 0.025", "Si 2.534 -2.244 -1.525", "Si 2.826 -2.102 1.459", "F -2.956 -0.572 1.064", "N -1.690 2.762 -0.537", "O -1.675 1.452 1.996", "O -2.651 0.217 -1.369", "O 1.153 2.645 -0.757", "H -0.142 0.876 1.415", "H -1.625 -1.402 1.044", "H -1.008 -0.363 -1.545", "H 1.632 -3.187 -2.229", "H 2.801 -1.085 -2.410", "H 3.821 -2.931 -1.246", "H 2.044 -1.687 2.646", "H 4.119 -1.372 1.448", "H 3.123 -3.553 1.552", "H -2.115 1.951 -1.032", "H -0.674 2.824 -0.768", "H -1.778 2.576 0.480", "H -2.171 3.630 -0.789", "H -1.795 1.594 2.946", "H -2.265 0.682 1.740", "H -2.899 -0.118 -0.457", "H -3.338 -0.092 -1.978", "H 1.495 2.301 -1.596", "H 1.104 1.861 -0.162"], "saddle 1": ["O 1.971 0.259 0.707", "Si 1.140 1.218 -0.383", "O 1.899 1.498 -1.829", "O 1.419 2.693 0.374", "N -0.591 1.272 -0.349", "Si -1.565 0.467 -1.548", "Si -1.381 2.267 0.846", "F 0.806 -0.728 -1.290", "N -0.198 -2.734 0.190", "O 0.931 -0.012 3.248", "O -1.238 -1.495 2.476", "O 1.126 -1.716 -3.739", "H 2.052 -0.662 0.419", "H 1.887 0.745 -2.438", "H 2.283 2.806 0.794", "H -1.944 -0.926 -1.206", "H -2.844 1.228 -1.631", "H -0.961 0.509 -2.898", "H -0.758 2.131 2.182", "H -1.427 3.707 0.483", "H -2.786 1.795 0.961", "H 0.536 -3.388 0.480", "H -0.916 -3.249 -0.329", "H 0.212 -1.984 -0.421", "H -0.626 -2.288 1.040", "H 0.653 0.867 3.547", "H 1.345 0.145 2.366", "H -1.972 -0.894 2.278", "H -0.501 -0.913 2.793", "H 0.459 -1.273 -4.285", "H 0.988 -1.345 -2.836"], "intermediate 1": ["O 0.877 1.064 1.768", "Si 0.559 -0.412 0.993", "O 0.503 0.408 -0.553", "O -1.043 -0.913 0.761", "N 1.871 -1.473 0.501", "Si 2.735 -1.096 -0.960", "Si 2.290 -2.840 1.491", "F 0.534 -1.192 2.575", "N -2.665 1.329 0.180", "O -0.875 -0.348 -2.706", "O -0.702 3.199 1.076", "O -2.908 1.444 -2.654", "H 0.986 0.982 2.727", "H 0.808 1.325 -0.561", "H -1.376 -1.470 1.480", "H 1.985 -1.371 -2.212", "H 3.242 0.298 -1.000", "H 3.939 -1.972 -0.999", "H 2.963 -2.486 2.767", "H 1.129 -3.714 1.791", "H 3.256 -3.676 0.726", "H -2.840 1.409 -0.846", "H -2.056 2.114 0.501", "H -3.555 1.353 0.686", "H -2.166 0.434 0.381", "H -0.332 -0.074 -1.916", "H -0.263 -0.327 -3.456", "H -0.091 2.486 1.385", "H -0.911 3.716 1.869", "H -2.185 0.775 -2.781", "H -3.706 1.028 -3.014"], "saddle 2": ["O -2.205 -0.240 -0.452", "Si -1.057 0.979 -0.459", "O 0.210 0.898 0.629", "O -1.104 2.192 -1.618", "N 0.002 -0.078 -1.683", "Si -0.634 -0.160 -3.334", "Si 1.738 0.277 -1.612", "F -2.009 1.940 0.624", "N -0.130 -2.514 -0.740", "O 0.565 -0.103 4.401", "O 0.855 -1.391 1.990", "O 0.200 2.239 3.008", "H -2.979 -0.031 0.090", "H 0.151 1.462 1.441", "H -1.635 2.959 -1.357", "H -0.060 0.911 -4.183", "H -2.108 -0.076 -3.341", "H -0.230 -1.470 -3.908", "H 2.022 1.719 -1.464", "H 2.385 -0.512 -0.542", "H 2.320 -0.167 -2.909", "H -0.079 -1.269 -1.238", "H 0.536 -3.151 -1.185", "H 0.096 -2.462 0.260", "H -1.066 -2.914 -0.838", "H -0.238 -0.425 4.839", "H 0.658 -0.661 3.588", "H 1.792 -1.588 1.842", "H 0.672 -0.592 1.436", "H 0.334 1.452 3.592", "H 0.997 2.778 3.126"], "intermediate 2": ["O -0.120 -2.508 0.564", "Si -0.366 -0.879 0.825", "O 0.897 0.130 1.158", "O -1.847 -0.197 0.435", "N 0.125 -0.673 -1.124", "Si 1.915 -0.618 -1.347", "Si -0.704 -1.845 -2.208", "F -0.810 -1.112 2.454", "N 1.852 0.412 3.628", "O 0.632 2.766 0.422", "O -0.409 2.079 -2.068", "O -3.037 1.305 -1.531", "H -0.309 -3.072 1.328", "H 1.229 0.214 2.126", "H -2.455 -0.149 1.188", "H 2.565 -1.607 -0.470", "H 2.163 -1.002 -2.761", "H 2.405 0.755 -1.138", "H -0.826 -1.190 -3.531", "H -2.044 -2.172 -1.688", "H 0.145 -3.047 -2.329", "H 2.072 -0.487 4.063", "H -0.187 0.280 -1.408", "H 1.191 0.884 4.251", "H 2.713 0.964 3.641", "H -0.027 3.147 1.021", "H 0.732 1.828 0.718", "H -1.376 1.944 -1.954", "H -0.093 2.431 -1.205", "H -3.377 0.711 -2.217", "H -2.652 0.710 -0.845"], "saddle 3": ["O -1.849 -0.457 -1.858", "Si -0.724 -1.088 -0.830", "O -1.224 -1.487 0.697", "O 0.835 -0.650 -0.988", "N -0.900 1.111 0.068", "Si -2.595 1.589 0.241", "Si 0.163 2.183 -0.862", "F -0.667 -2.625 -1.465", "N 2.431 -1.953 -2.598", "O -1.401 -0.268 3.249", "O 2.379 -0.383 1.257", "O 0.878 1.301 2.804", "H -2.220 -1.085 -2.496", "H 1.484 0.699 2.302", "H 1.452 -1.190 -1.638", "H -2.720 2.582 1.338", "H -3.455 0.429 0.547", "H -3.007 2.228 -1.029", "H -0.285 3.588 -0.663", "H 1.550 2.066 -0.375", "H 0.056 1.879 -2.304", "H -1.351 -2.437 0.842", "H 2.657 -2.887 -2.248", "H 2.028 -2.077 -3.530", "H 3.319 -1.460 -2.722", "H -1.383 -0.731 2.388", "H -0.482 0.970 0.995", "H 2.420 -1.268 1.650", "H 1.822 -0.491 0.447", "H 1.391 1.606 3.567", "H -0.604 0.305 3.213"], "the products' complex": ["O -1.087 3.219 0.672", "Si -1.027 1.671 1.226", "O -2.341 0.896 0.646", "O 0.382 1.027 0.909", "N 0.249 -0.810 -1.338", "Si 1.837 -1.261 -1.866", "Si -1.181 -0.684 -2.312", "F -1.240 1.747 2.845", "N 2.260 2.336 -0.359", "O -0.309 -2.659 0.892", "O -2.732 -1.609 1.526", "O 1.328 -0.984 2.354", "H -1.934 3.687 0.704", "H -2.516 -0.036 0.952", "H 1.475 1.799 0.178", "H 2.586 -0.142 -2.504", "H 1.720 -2.361 -2.853", "H 2.629 -1.714 -0.696", "H -0.915 -1.388 -3.592", "H -1.535 0.729 -2.607", "H -2.348 -1.321 -1.654", "H 0.265 -0.157 -0.529", "H 1.990 2.467 -1.340", "H 2.413 3.256 0.067", "H 3.139 1.809 -0.327", "H -0.166 -2.192 0.041", "H 0.284 -2.165 1.510", "H -3.412 -2.082 1.022", "H -1.877 -2.063 1.299", "H 1.081 -0.832 3.278", "H 0.981 -0.187 1.855"]}, "run_times": ["search by a learned potential (OrbMol-v2) plus a model of solvation (31 atoms): 844 s on 32 vCPUs (AMD EPYC).", "convergence of saddles, with the descents to their ends, by B3LYP-D4 in C-PCM water, in PySCF, 4 runs (31 atoms): 492 to 1,258 s each on 16 vCPUs (AMD EPYC).", "relaxation of the lowest candidates by B3LYP-D4 in C-PCM water, in PySCF, 4 runs (31 atoms): 409 to 544 s each on 16 vCPUs (AMD EPYC, Intel Xeon).", "vibrations by B3LYP-D4 in C-PCM water, in PySCF, 7 runs (31 atoms): 626 to 1,146 s each on 32 vCPUs (AMD EPYC, Intel Xeon).", "search by a learned potential (OrbMol-v2) plus a model of solvation, 2 runs (15 to 16 atoms): 198 to 397 s each on 16 vCPUs (AMD EPYC).", "relaxation of the lowest candidates by B3LYP-D4 in C-PCM water, in PySCF, 5 runs (2 to 16 atoms): 12 to 279 s each on 4 vCPUs (AMD EPYC, Intel Xeon).", "vibrations by B3LYP-D4 in C-PCM water, in PySCF (16 atoms): 222 s on 16 vCPUs (Intel Xeon).", "vibrations by B3LYP-D4 in C-PCM water, in PySCF, 4 runs (2 to 15 atoms): 7 to 250 s each on 4 vCPUs (AMD EPYC).", "search by a learned potential (OrbMol-v2) plus a model of solvation, 3 runs (2 to 10 atoms): 11 to 142 s each on 4 vCPUs (AMD EPYC).", "def2-TZVPD single points in PySCF, in four functionals in SMD water, and in ωB97M-V also in C-PCM and a vacuum, 7 runs (31 atoms): 596 to 865 s each on 8 vCPUs (AMD EPYC, Intel Xeon).", "def2-TZVPD single points in PySCF, in four functionals in SMD water, and in ωB97M-V also in C-PCM and a vacuum, 5 runs (2 to 16 atoms): 11 to 285 s each on 4 vCPUs (AMD EPYC)."]}